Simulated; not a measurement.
{"formula": "C8H11NO7", "space_group": "P-1", "property": "surface energy and band edges", "of": {"face": "(1 0 -1)", "termination": "H2O, with H2C2O at 0.28 Å beneath it as cut"}, "method": {"name": "r²SCAN+rVV10 on a slab, with HSE06 for the band edges that are marked so", "program": "dft", "known_error": "In our tests on ten faces, ionisation energies were on average 0.4 eV off in HSE06 and 0.8 in r²SCAN, and up to 1.1 and 1.7 too low (MgO), and seven faces' affinities 0.3 and 0.4 eV off on average, and up to 0.9 and 1.2; the surface energy is untested."}, "notes": ["Layers, chains or molecules can stay where the learned potential left them, with forces under the limit, so the outer atoms' moves are unsure.", "The cut breaks only hydrogen bonds, 2.7 H···O (1.98 Å) per nm², for the two new faces together.", "The slab is bare and stoichiometric. A learned potential (PET-OMat) chose its cut and starting positions, from which r²SCAN+rVV10 relaxed it, with its middle held. A reconstruction may have been missed.", "The remaining notes are on the crystal's structure and ground state.", "The gap in r²SCAN+rVV10 is typically 20 to 30% too narrow, by our tests."], "values": {"surface_energy_J_per_m2": 0.15, "ionisation_energy_eV": 5.45, "electron_affinity_eV": 3.5, "ionisation_energy_hse06_eV": 5.87, "electron_affinity_hse06_eV": 3.17, "gap_at_face_eV": 1.95, "tensile_surface_stress_averaged_over_directions_N_per_m": 0.1, "outer_atoms_move_out_from_slab_middle_A": {"H": -0.02, "O": -0.04}}, "structure": {"cell": {"a": 6.582, "b": 8.942, "c": 9.278, "alpha": 100.55, "beta": 109.94, "gamma": 112.3}, "sites": [["C", "2i", 0.0403, 0.2101, 0.3066], ["C", "2i", 0.175, 0.3838, 0.4347], ["C", "2i", 0.1869, 0.5286, 0.395], ["C", "2i", 0.2908, 0.4024, 0.6004], ["C", "2i", 0.3095, 0.6914, 0.5167], ["C", "2i", 0.4136, 0.5642, 0.7219], ["C", "2i", 0.4265, 0.7096, 0.6826], ["C", "2i", 0.4343, 0.1168, 0.1861], ["H", "2i", 0.0861, 0.238, 0.7687], ["H", "2i", 0.1008, 0.5144, 0.2673], ["H", "2i", 0.1284, 0.8157, 0.165], ["H", "2i", 0.123, 0.3844, 0.9327], ["H", "2i", 0.1511, 0.2063, 0.9456], ["H", "2i", 0.1805, 0.9315, 0.9255], ["H", "2i", 0.1931, 0.1626, 0.5396], ["H", "2i", 0.3005, 0.7067, 0.0042], ["H", "2i", 0.4075, 0.9289, 0.5782], ["H", "2i", 0.4387, 0.6815, 0.1607], ["H", "2i", 0.4979, 0.5772, 0.8492], ["O", "2i", 0.0421, 0.0824, 0.3404], ["O", "2i", 0.0808, 0.8004, 0.843], ["O", "2i", 0.2828, 0.2641, 0.6448], ["O", "2i", 0.2991, 0.6191, 0.0519], ["O", "2i", 0.3112, 0.8269, 0.4726], ["O", "2i", 0.3126, 0.1032, 0.0399], ["O", "2i", 0.4391, 0.9893, 0.224], ["N", "2i", 0.0574, 0.2549, 0.8709]], "relaxed_in": "r²SCAN+rVV10", "starting_structure": "a measured one from the Crystallography Open Database", "slab": {"atoms": 162, "thickness_A": 17.8, "surface_cell": {"a": 8.94, "b": 9.37, "gamma": 116.6}}}, "ground_state": {"method": "r²SCAN+rVV10", "program": "dft", "energy_above_hull_meV_per_atom": 108, "magnetic_order": "none"}, "notes_on_the_results": {"notes": ["Another cut of this face gives 0.18 J/m²."]}, "run_times": {"this_property": ["The learned potential PET-OMat, first guess at the structure, which DFT may not use (54 atoms): 27 s on 4 vCPUs (Intel Xeon).", "The learned potential PET-OMat, screening and relaxations of candidate slabs, 4 runs: from 6.9 min (at most 128 atoms, 1 face) to 22 min (at most 200 atoms, 7 faces) on 16 vCPUs, summing to 48 min.", "r²SCAN+rVV10 relaxation in a fixed cell, 8 runs (cell with vacuum): from 20 s (108 atoms, 4 k-points, 10 steps) to 96 s (162 atoms, 4 k-points, 11 steps) on 16 vCPUs, summing to 7.9 min.", "r²SCAN+rVV10 single point, 15 runs: from 6 s (54 atoms, 45 k-points) to 58 s (162 atoms, 9 k-points, cell with vacuum) on 16 vCPUs, summing to 6.5 min.", "r²SCAN+rVV10 single point with band energies, 5 runs: from 7 s (54 atoms, 24 k-points, bands at 1 k-point) to 1.7 min (162 atoms, 9 k-points, bands at 17 k-points, cell with vacuum) on 16 vCPUs, summing to 4.4 min.", "HSE06 single point with band energies (54 atoms, 24 k-points, bands at 1 k-point): 23 s on 32 vCPUs (Intel Xeon).", "HSE06 single point, 4 runs (108 atoms, 4 k-points, cell with vacuum): 43 s to 1.9 min each on 16 vCPUs, summing to 4.7 min.", "Together these used 19 vCPU-hours.", "These runs were for 4 cuts of its faces together."]}}